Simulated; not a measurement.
{"formula": "Y(SeO3)F", "space_group": "P2_1/m", "property": "point defect", "of": {"defect": "Cl on O's site", "site": ["O", "2e", 0.0777, 0.25, 0.4796]}, "method": {"name": "HSE06 supercell at one k-point, with the atoms held where r²SCAN left them after a search in PBEsol, and corrected for its size", "program": "VASP 6.6.1, with our DFT code for the band gap and the permittivities, and pydefect 0.10.1 for the correction", "known_error": "Twenty donors' levels were 0.13 eV from measured ones on average, but the eight deeper than 0.1 eV were 0.3 off and the worst 1.2."}, "notes": ["Charges from +1 to −1 were calculated, in a supercell of 48 atoms whose images lie 9.6 Å apart. There, at one mean-value k-point, away from Γ, VASP relaxed twelve defect structures with PBEsol, and then, with r²SCAN, the best at each charge that the defect held. A relaxation stops, often at its first step in the second functional, once it is predicted to gain under 4 meV more in the first or 8 meV in the second, and that gain is counted. One that runs out of steps may have up to 50 meV left. The size correction (after Kumagai and Oba) uses a static permittivity of 4.9 to 10.1 by axis. Of two sites it is on the one that is lowest at a charge of +1, by 0.30 eV in PBEsol. Its other charges were started only there, and on another site its levels may differ.", "Only the nearest neighbours are listed, so longer bonds may be left out.", "The remaining notes are on the crystal's structure and ground state.", "A real form can lie above another if it is made at high pressure or temperature. DFT can also misrank two forms, as r²SCAN puts rutile above anatase, and hcp Co above bcc.", "The gap in r²SCAN is typically 20 to 30% too narrow, by our tests."], "caution": "Some of these results are doubtful; see the notes after them.", "structure": {"cell": {"a": 4.387, "b": 7.013, "c": 6.562, "beta": 95.62}, "sites": [["Y", "2e", 0.0397, 0.25, 0.1326], ["Se", "2e", 0.8175, 0.25, 0.6486], ["O", "2e", 0.0777, 0.25, 0.4796], ["O", "4f", 0.0564, 0.574, 0.1806], ["F", "2e", 0.5392, 0.25, 0.1412]], "relaxed_in": "r²SCAN", "starting_structure": "a calculated one from the Materials Project"}, "values": {"host_band_gap_eV": 5.5, "stable_charges": [1, 0, -1], "transition_levels": [{"charges": "+1/0", "above_valence_band_eV": 2.32, "below_conduction_band_eV": 3.18}, {"charges": "0/-1", "above_valence_band_eV": 3.27, "below_conduction_band_eV": 2.23}]}, "ground_state": {"method": "r²SCAN", "program": "our DFT code", "energy_above_hull_meV_per_atom": 11, "magnetic_order": "none"}, "notes_on_the_results": {"notes": ["VASP then ran HSE06 on three of the defect's structures and on the perfect cell, with the atoms held. Those are the states that were stable in r²SCAN or might become so, and the hybrid hasn't tested any other charge. The valence-band top is the perfect cell's highest level, moved by r²SCAN's step from its k-point to the true top, and the gap of 5.5 eV is HSE06's by our DFT code.", "As the Fermi level rises through the gap, the defect's charge goes from +1 to 0, then −1. (+1/0) lies 2.32 eV above the valence-band top and 3.18 eV below the conduction-band bottom. (0/−1) lies 3.27 eV above the valence-band top and 2.23 eV below the conduction-band bottom.", "Counting from the valence-band top, the study from r²SCAN's energies, in the same gap, has (+1/0) at 2.25 eV; (0/−1) at 3.17 eV.", "At a charge of +1, it has 1 Se at 2.28 Å and 1 Y at 2.77 Å, where O had 1 Se at 1.67 Å and 1 Y at 2.27 Å, and lies 0.5 Å off the site. At a charge of 0, with one unpaired electron and 62% of the atoms' spin on one Se, it has 1 Y at 2.59 Å, 2 Se at 2.76 to 3.01 Å and 3 O at 3.05 to 3.16 Å, where O had 1 Se at 1.67 Å, 1 Y at 2.27 Å and 3 O at 2.66 to 3.00 Å, and lies 0.5 Å off the site, and one Se atom has moved 0.8 Å away from the defect's site. At a charge of −1, it has 1 Y at 2.60 Å, 2 Se at 2.99 to 3.12 Å and 2 O at 3.00 to 3.08 Å, where O had 1 Se at 1.67 Å, 1 Y at 2.27 Å and 2 O at 2.66 to 3.00 Å (of which 1 Se is now 3.19 Å away), and lies 0.7 Å off the site, and one Se atom has moved 1.3 Å away from the defect's site.", "HSE06 often makes so wide a gap too narrow, by a few tenths of an eV or, in the widest, by over 2 eV, so levels may lie further from one edge or both than is given, and one just inside the true gap may be missed.", "The remaining notes are on the crystal's structure and ground state.", "Another structure of this formula, one from the Materials Project in space group P2_1/c, lies 7 meV per atom below the crystal."]}, "run_times": {"this_property": ["Our DFT code, r²SCAN single point (12 atoms, 48 k-points): 6 s on 4 vCPUs (Intel Xeon 6975P-C).", "Our DFT code, HSE06 single point with band energies (12 atoms, 24 k-points, bands at 3 k-points): 42 s on 16 vCPUs (Intel Xeon).", "Our DFT code, r²SCAN single point with band energies (12 atoms, 84 k-points, bands at 4 k-points): 10 s on 4 vCPUs (Intel Xeon 6975P-C).", "Our DFT code, r²SCAN DFPT Γ-point phonons, permittivity and Born charges with their ground state (12 atoms, 48 k-points, further k-points of its own for the field's response): 40 s on 4 vCPUs (AMD EPYC 9R45).", "pydefect, finite-size charge corrections, 13 runs: 2 to 3 s each on 4 vCPUs, summing to 29 s.", "Its runs, timed or not, include those on the perfect crystal, and the semilocal search for the defect's structures."]}}